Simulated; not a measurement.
{"formula": "Y9In3N2", "space_group": "P-3m1", "property": "surface energy and work function", "of": {"face": "(1 0 -1 0)", "termination": "half a plane of YIn, with 2 Y at 1.01 Å beneath it as cut"}, "method": {"name": "r²SCAN on a slab", "program": "dft", "known_error": "In our r²SCAN tests on four faces of Fe and Ni, work functions were 0.25 to 1.0 eV too low, and Fe's mean surface energy matched measurement; other magnets' are untested."}, "notes": ["The slab was started in the crystal's magnetic order, and no other was tried at the face.", "The surface stress is rough: in our test on one face of a metal, it went from 0.8 to 1.9 N/m with the mesh and the thickness.", "The cut leaves half of one plane on each side, and a face that ends in a whole plane can have very different values.", "The cut breaks 17.4 Y–In (3.42 to 3.44 Å), 17.4 Y–Y (3.38 to 3.51 Å) and 1.7 Y–N (2.40 Å) bonds per nm², for the two new faces together.", "The slab is bare and stoichiometric. A learned potential (PET-OMat) chose its cut and starting positions, from which r²SCAN relaxed it. A reconstruction may have been missed, and no other thickness was tried."], "caution": "The crystal's structure or ground state is in some doubt; see the notes after the results.", "values": {"surface_energy_J_per_m2": 1.16, "work_function_eV": 3.32, "tensile_surface_stress_averaged_over_directions_N_per_m": 1.0, "outer_atoms_move_out_from_slab_middle_A": {"Y": -0.19, "In": -0.29}}, "structure": {"cell": {"a": 6.844, "c": 8.401}, "sites": [["Y", "3e", 0.5, 0, 0], ["Y", "6i", 0.1703, 0.8297, 0.3287], ["In", "1a", 0, 0, 0], ["In", "2d", "1/3", "2/3", 0.6653], ["N", "2d", "1/3", "2/3", 0.1629]], "relaxed_in": "r²SCAN", "starting_structure": "a calculated one from the Alexandria database", "slab": {"atoms": 56, "thickness_A": 11.9, "surface_cell": {"a": 6.84, "b": 16.8, "gamma": 90.0}}}, "ground_state": {"method": "r²SCAN", "program": "dft", "energy_above_hull_meV_per_atom": 41, "magnetic_order": "ferromagnetic", "kind_of_order_is_decided_in_this_method": false}, "notes_on_the_results": {"notes": ["Another cut of this face gives 1.16 J/m², as the mean of its two sides.", "The remaining notes are on the crystal's structure and ground state.", "The magnetic order is undecided, since a rougher run with opposed spins, which are slight within the atomic spheres, ended near or below parallel spins and wasn't followed up. DFT often gives a metal weak moments that the real one lacks, so this one's may not be real."]}, "run_times": {"this_property": ["The learned potential PET-OMat, first guess at the structure, which DFT may not use (14 atoms): 11 s on 4 vCPUs (Intel Xeon).", "The learned potential PET-OMat, screening and relaxations of candidate slabs, 3 runs (at most 96 atoms): from 34 s (1 face) to 2.2 min (13 faces) on 16 vCPUs, summing to 4.1 min.", "r²SCAN relaxation in a fixed cell, 4 runs (spin-polarised, cell with vacuum, 5 steps): from 48 s (28 atoms, 36 k-points) to 7.5 min (42 atoms, 36 k-points) on 16 vCPUs (AMD EPYC), summing to 16 min.", "r²SCAN single point, 8 runs (spin-polarised): from 30 s (14 atoms, 8×8×8 k-mesh) to 9.8 min (42 atoms, 64 k-points, cell with vacuum) on 16 vCPUs, summing to 32 min.", "Together these used 14 vCPU-hours.", "These runs were for 4 cuts of its faces together."]}}